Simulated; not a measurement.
{"series": "Pd adatoms on faces of Fe", "what_changes": "the face", "about": "These values are gathered from the members' own records, and the series may have further members that aren't given here. A pair of members is compared in the methods that have both. The methods disagree on it if two put it in opposite orders, each by more than any stated margin, and it's otherwise too close to tell if one is within that margin. Signs are counted likewise. A percentage is null where the mean size is within the margin. Agreement between methods doesn't show that they're right.", "quantities": [{"quantity": "adsorption energy, in eV", "methods_and_checks": ["Plane-wave PAW in the DFT code. Sites and paths were searched on a learned potential that was corrected to each member's first method, and were converged in every semilocal one, while any hybrid's values are single points. An adsorption energy is from the clean slab and the free atom, and is negative where the atom binds. Against 26 measured adsorption energies of metal atoms, nearly all on metals, r²SCAN+rVV10's median error is 26% (0.53 eV; always guessing the measured median gives 15%), and it binds too strongly in 21. That misses our mark of 10%."], "members": [{"member": "Fe(100)", "note": "Its own record lists a doubt.", "RPBE": -3.692, "r²SCAN+rVV10": -4.804}, {"member": "Fe(110)", "note": "Its own record lists a doubt.", "RPBE": -3.533, "r²SCAN+rVV10": -4.828}], "agreement": {"margin": 0.02, "r²SCAN+rVV10 against RPBE": {"on_each_member's_sign": {"agree": 2, "disagree": 0}, "on_each_pair's_order": {"agree": 0, "disagree": 1}, "mean_difference": -1.2, "mean_absolute_difference_as_percent_of_the_mean_size": 33.3, "mean_absolute_difference_in_changes_between_members_as_percent_of_their_mean_size": 115.1}}}]}